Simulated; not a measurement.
{"formula": "AlCl3", "space_group": "C2/m", "property": "lattice thermal conductivity", "of": {"temperature_K": 300}, "method": {"name": "the phonons' Boltzmann equation with three-phonon, four-phonon and isotope scattering, and wave-like tunnelling between branches, on forces from r²SCAN+rVV10", "program": "The DFT code, phono3py 4.13 and FourPhonon 1.3, with our own scripts for the force constants", "known_error": "In our test of r²SCAN+rVV10 near 300 K on 14 crystals of layers or chains, and none of molecules, it was typically a factor of 1.4 from the measured value, and mostly too high."}, "notes": ["The conductivity is a mean over directions, for the perfect lattice as it is at 0 K, whether or not that survives to this temperature.", "The force constants were fitted to the forces in 178 randomly displaced supercells, with Born charges found by perturbation theory with r²SCAN.", "Across weak bonds the value is the least sure: in three layered crystals, other random supercells moved it by 11 to 24%, and the ratio of the best direction to the worst by up to 37%.", "The strongest bonds set the cubic forces' share, which says little of a loosely held atom.", "The carriers' medians are weighted by the heat that each mode carries, and that of the free path needn't be the product of the other two. These medians follow whichever modes still carry the heat, so more scattering can raise them.", "The carriers' speed along a direction is only its part that way, and the figures that name no direction are of the mean.", "Branches are counted from the lowest at each wavevector.", "The phonons' mesh has 1,694 wavevectors, and a listed mode's share of the heat is that of all its equivalent wavevectors together. The modes nearest Γ also stand for the longer waves that the mesh misses, so their shares, and those of the lowest frequencies, depend on the mesh.", "Tunnelling between branches is in the conductivity, and is left out of the shares of the heat and of the medians.", "An element's sites are numbered in the order in which the structure lists them.", "Wavevectors q are in the reciprocal axes of the conventional cell.", "The remaining notes are on the crystal's structure and ground state.", "The gap of a halide in r²SCAN+rVV10 is typically 25 to 35% too narrow, by our tests."], "values": {"conductivity_W_per_m_K": 7.0, "conductivity_by_axis_W_per_m_K": {"a": 9.9, "b": 9.7, "c": 2.1}, "principal_conductivities_W_per_m_K": [1.3, 9.7, 9.9], "isotopically_pure_conductivity_W_per_m_K": 7.1, "conductivity_in_100_nm_grains_W_per_m_K": 4.9, "conductivity_by_axis_within_one_100_nm_grain_W_per_m_K": {"a": 7.0, "b": 6.9, "c": 1.5}, "frequency_below_which_heat_is_carried_in_100_nm_grains_cm-1": {"50%": 78, "90%": 196}, "percent_of_heat_by_the_lowest_three_branches_in_100_nm_grains": 69, "lattice_thermal_diffusivity_mm2_per_s": 4.2, "isochoric_heat_capacity_MJ_per_m3_K": 1.67, "heat_carriers": {"median_free_path_nm": 29, "median_speed_km_per_s": 2.9, "median_lifetime_ps": 8.9, "percent_of_heat_capacity_that_carries_half_the_heat": 2.5}, "heat_carriers_along_the_best_direction": {"median_speed_km_per_s": 2.6, "median_lifetime_ps": 8.7, "percent_of_heat_capacity_that_carries_half_the_heat": 1.5}, "heat_carriers_along_the_worst_direction": {"median_speed_km_per_s": 1.7, "median_lifetime_ps": 14, "percent_of_heat_capacity_that_carries_half_the_heat": 0.36}, "frequency_below_which_heat_is_carried_cm-1": {"50%": 63, "90%": 171}, "percent_of_heat_by_frequency_cm-1": {"0 to 25": 7, "25 to 50": 29, "50 to 75": 23, "75 to 100": 14, "100 to 125": 7, "125 to 150": 4, "150 to 175": 6, "175 to 200": 3, "200 to 225": 2, "over 225": 5}, "percent_of_heat_by_branch": {"1": 17, "2": 24, "3": 35, "4": 3, "5": 3, "6": 2, "7 to 24": 16}, "modes_that_carry_the_most_heat": [{"branch": 3, "at": "q = (0, 1/7, 1/11)", "equivalent_wavevectors": 4, "frequency_cm-1": 28, "speed_km_per_s": 5.4, "lifetime_ps": 48, "percent_of_heat": 1.8}, {"branch": 3, "at": "q = (0, 1/7, 0)", "equivalent_wavevectors": 2, "frequency_cm-1": 27, "speed_km_per_s": 5.7, "lifetime_ps": 71, "percent_of_heat": 1.6}, {"branch": 3, "at": "q = (1/11, 0, 0)", "equivalent_wavevectors": 2, "frequency_cm-1": 29, "speed_km_per_s": 5.6, "lifetime_ps": 56, "percent_of_heat": 1.4}, {"branch": 3, "at": "q = (1/11, 0, −1/11)", "equivalent_wavevectors": 2, "frequency_cm-1": 29, "speed_km_per_s": 5.5, "lifetime_ps": 55, "percent_of_heat": 1.4}, {"branch": 3, "at": "q = (1/11, 1/7, 0)", "equivalent_wavevectors": 4, "frequency_cm-1": 39, "speed_km_per_s": 5.5, "lifetime_ps": 32, "percent_of_heat": 1.3}, {"branch": 3, "at": "q = (1/11, 1/7, −1/11)", "equivalent_wavevectors": 4, "frequency_cm-1": 40, "speed_km_per_s": 5.5, "lifetime_ps": 31, "percent_of_heat": 1.3}, {"branch": 3, "at": "q = (1/11, 1/7, 1/11)", "equivalent_wavevectors": 4, "frequency_cm-1": 40, "speed_km_per_s": 5.3, "lifetime_ps": 28, "percent_of_heat": 0.9}, {"branch": 2, "at": "q = (0, 1/7, 0)", "equivalent_wavevectors": 2, "frequency_cm-1": 16, "speed_km_per_s": 3.4, "lifetime_ps": 94, "percent_of_heat": 0.8}], "heat_capacity_weighted_anharmonic_linewidth_percent_of_frequency": 1.8, "cubic_forces_at_classical_thermal_displacements_percent_of_harmonic": 15, "four_phonon_percent_of_heat_carrying_phonons_scattering": 6, "tunnelling_percent_of_conductivity": 3}, "structure": {"cell": {"a": 5.924, "b": 10.254, "c": 6.12, "beta": 108.36}, "sites": [["Al", "4g", 0, 0.1665, 0], ["Cl", "4i", 0.2165, 0, 0.2294], ["Cl", "8j", 0.2478, 0.1783, 0.7727]], "relaxed_in": "r²SCAN+rVV10", "starting_structure": "a measured one from the Crystallography Open Database"}, "ground_state": {"method": "r²SCAN+rVV10", "program": "dft", "energy_above_hull_meV_per_atom": 0, "magnetic_order": "none"}, "notes_on_the_results": {"notes": ["The direction of the lowest principal value lies along the normal to a and b.", "The conductivity would be 7% higher without four-phonon scattering, and 5% lower in the relaxation-time approximation.", "Our own correction for the longest sound waves, which phono3py's mesh samples poorly, gives 6% of the conductivity.", "The grains' walls are taken to scatter every phonon. The conductivity in grains includes 0.22 W/(m K) of tunnelling, which was calculated again with the walls' scattering added to the modes' widths. The values by axis within one grain include tunnelling.", "Tunnelling isn't calculated again for the mean values without four-phonon scattering and with one isotope of each element, but is held at 0.22 W/(m K).", "By the fitted force constants, the lowest optical mode at Γ is 119 cm⁻¹, with 100% of its kinetic energy on Cl (97% on Cl2); and the lowest mode of the waves that double the cell, at q = (0, 0, 1/2), is 28 cm⁻¹, moving the atoms mostly along b, with 79% of its kinetic energy on Cl (53% on Cl2 and 26% on Cl1) and 21% on Al. Under 40 cm⁻¹ the fit can be off by tens of cm⁻¹, and can hide a weak instability. A mode can be low because its atoms are heavy, so these shares needn't show which atom is held most loosely.", "A separate calculation of its harmonic spectrum, by frozen waves, found no imaginary mode at its own wavevectors."]}, "run_times": {"this_property": ["Drawing of randomly displaced supercells: 1 s on 4 vCPUs (AMD EPYC).", "r²SCAN+rVV10 single point, 174 runs: from 5 s (24 atoms, 4 k-points) to 16 s (40 atoms, 4 k-points) on 4 vCPUs (AMD EPYC), summing to 35 min.", "r²SCAN+rVV10 single point, 8 runs (40 atoms): from 7 s (9 k-points) to 10 s (2×2×2 k-mesh) on 16 vCPUs (AMD EPYC), summing to 69 s.", "r²SCAN DFPT permittivity and Born charges with their ground state (8 atoms, 60 k-points, further k-points of its own for the field's response): 12 s on 4 vCPUs (Intel Xeon 6975P-C).", "phono3py and FourPhonon, phonon Boltzmann transport with three-phonon scattering and randomly sampled four-phonon processes, after a fit of force constants to given forces (8 atoms, 1,694 three-phonon q-points): 9.6 min on 16 vCPUs (AMD EPYC).", "Together these used 5.2 vCPU-hours."]}}